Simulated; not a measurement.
{"formula": "LaMoN3", "space_group": "R3c", "property": "surface energy and band edges", "of": {"face": "(1 1 -2 0)", "termination": "half a plane of N, with half a plane of N at 0.30 Å and N at 1.27 Å beneath it as cut"}, "method": {"name": "r²SCAN on a slab, with HSE06 for the band edges that are marked so", "program": "dft", "known_error": "In our tests on ten faces, ionisation energies were on average 0.4 eV off in HSE06 and 0.8 in r²SCAN, and up to 1.1 and 1.7 too low (MgO), and seven faces' affinities 0.3 and 0.4 eV off on average, and up to 0.9 and 1.2; the surface energy is untested."}, "notes": ["The cut isn't flat, but goes round some atoms.", "The cut breaks 26.0 La–N (2.57 to 3.16 Å) and 8.7 Mo–N (2.27 Å) bonds per nm², for the two new faces together.", "The slab is bare and stoichiometric. A learned potential (PET-OMat) chose its cut and starting positions, from which r²SCAN relaxed it, with its middle held. A reconstruction may have been missed.", "The remaining notes are on the crystal's structure and ground state.", "The gap in r²SCAN is typically 20 to 30% too narrow, by our tests."], "values": {"surface_energy_J_per_m2": 1.2, "ionisation_energy_eV": 5.34, "electron_affinity_eV": 3.91, "ionisation_energy_hse06_eV": 5.68, "electron_affinity_hse06_eV": 3.7, "gap_at_face_eV": 1.43, "tensile_surface_stress_averaged_over_directions_N_per_m": 1.5, "outer_atoms_move_out_from_slab_middle_A": {"N": -0.47}}, "structure": {"cell": {"a": 5.694, "c": 14.031}, "sites": [["La", "6a", 0, 0, 0], ["Mo", "6a", 0, 0, 0.247], ["N", "18b", 0.1147, 0.335, 0.3561]], "relaxed_in": "r²SCAN", "starting_structure": "a calculated one from the Materials Project", "slab": {"atoms": 60, "thickness_A": 17.1, "surface_cell": {"a": 5.72, "b": 8.07, "gamma": 89.7}}}, "ground_state": {"method": "r²SCAN", "program": "dft", "energy_above_hull_meV_per_atom": 0, "magnetic_order": "none"}, "run_times": {"this_property": ["The learned potential PET-OMat, first guess at the structure, which DFT may not use (10 atoms): 9 s on 4 vCPUs (AMD EPYC).", "The learned potential PET-OMat, screening and relaxations of candidate slabs, 4 runs (at most 128 atoms): from 91 s (1 face) to 9.2 min (13 faces) on 16 vCPUs, summing to 14 min.", "r²SCAN relaxation in a fixed cell, 5 runs (cell with vacuum): from 28 s (40 atoms, 6 k-points, 7 steps) to 9.7 min (100 atoms, 28 k-points, 11 steps) on 16 vCPUs (AMD EPYC), summing to 15 min.", "r²SCAN single point, 20 runs: from 13 s (50 atoms, 16 k-points, cell with vacuum) to 6.8 min (100 atoms, 60 k-points, cell with vacuum) on 16 vCPUs, summing to 41 min.", "r²SCAN single point, 7 runs: from 12 s (10 atoms, 96 k-points) to 39 s (20 atoms, 72 k-points) on 4 vCPUs (AMD EPYC), summing to 2.6 min.", "r²SCAN single point with band energies (60 atoms, 12 k-points, bands at 29 k-points, cell with vacuum): 86 s on 16 vCPUs (AMD EPYC).", "r²SCAN single point with band energies, 2 runs (10 atoms, bands at 1 k-point): 8 s (4×4×4 k-mesh) and 9 s (5×5×5 k-mesh) on 4 vCPUs (AMD EPYC).", "HSE06 single point with band energies (10 atoms, 5×5×5 k-mesh, bands at 5 k-points): 29 s on 16 vCPUs (AMD EPYC).", "HSE06 single point, 2 runs (cell with vacuum): 68 s (40 atoms, 6 k-points) and 4.4 min (60 atoms, 12 k-points) on 16 vCPUs (AMD EPYC).", "Together these used 21 vCPU-hours.", "These runs were for 6 cuts of its faces together."]}}